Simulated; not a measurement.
{"formula": "Mn3Sn", "space_group": "P6_3/mmc", "property": "pair of antisites", "of": {"defect": "Mn and Sn on each other's sites", "charge": 0}, "method": {"name": "r²SCAN supercell, relaxed in a fixed cell", "program": "dft", "known_error": "It wasn't checked against measurement; in seven tests a larger cell changed it by up to 0.34 eV, and may change it by more where the two atoms aren't neighbours or leave their sites."}, "notes": ["Two nearby atoms of unlike elements, from among Mn and Sn, were exchanged in an antiferromagnetic supercell of 64 atoms that repeats every 10.9 Å, and all atoms were relaxed in the fixed cell.", "The values leave out spin–orbit coupling.", "The remaining notes are on the crystal's structure and ground state.", "A real form can lie above another if it is made at high pressure or temperature. DFT can also misrank two forms, as r²SCAN puts rutile above anatase, and hcp Co above bcc.", "r²SCAN can give a metal moments that are too large, or that the real one lacks, and can choose the wrong order.", "r²SCAN's large moments on Mn made several metals' volumes over 5% too large in our tests."], "caution": "The crystal's structure or ground state is in some doubt; see the notes after the results.", "values": {"energy_to_exchange_two_nearby_atoms_eV": 0.94}, "structure": {"cell": {"a": 5.743, "c": 4.621}, "sites": [["Mn", "6h", 0.8381, 0.6762, 0.25], ["Sn", "2c", "1/3", "2/3", 0.25]], "relaxed_in": "r²SCAN", "starting_structure": "a measured one from the Crystallography Open Database"}, "ground_state": {"method": "r²SCAN", "program": "dft", "energy_above_hull_meV_per_atom": 17, "magnetic_order": "antiferromagnetic"}, "notes_on_the_results": {"notes": ["The cheapest pair is Mn–Sn (2.86 Å), whose exchange takes 0.94 eV.", "The mean distance to the atoms that were nearest to each site goes from 2.85 to 2.90 Å with Sn on Mn's site and from 2.87 to 2.81 Å with Mn on Sn's site.", "The exchanged atoms' moments: Mn +3.7 μB, against −3.9 on its own site. Each is counted in a sphere whose size follows the atom's shortest bond, so part of a change can come from that. It has a net moment of 7.22 μB.", "A learned potential (PET-OMat) gave DFT its first guesses, and found no other low minimum by pushing the atoms around this pair, leaving aside any in which it goes back. Also relaxed: Mn–Sn (2.88 Å), 0.02 eV higher; Mn–Sn (2.89 Å), 0.11 eV higher; Mn–Sn (2.87 Å), 0.11 eV higher; another Mn–Sn (2.86 Å), 0.14 eV higher; another Mn–Sn (2.88 Å), 0.22 eV higher; Mn–Sn (2.84 Å), 0.29 eV higher; another Mn–Sn (2.89 Å), 0.31 eV higher; another Mn–Sn (2.87 Å), 0.35 eV higher.", "The remaining notes are on the crystal's structure and ground state.", "The crystal lies 17 meV per atom above another structure of this formula, one built by analogy with a form of Ni₃Sn, in space group Pm-3m.", "A non-collinear magnetic order, of which none was calculated, is likely to be lower.", "In its magnetic order, a distortion strains the crystal by up to 0.4% and shifts atoms by up to 0.04 Å, which is averaged out in the structure that is given."]}, "run_times": {"this_property": ["The learned potential PET-OMat, relaxations of a supercell with an antisite pair (64 atoms, 9 defect positions): 26 s on 16 vCPUs (Intel Xeon).", "r²SCAN relaxation in a fixed cell, 12 runs (64 atoms, 16 k-points, spin-polarised): from 13 min (4 steps) to 80 min (7 steps) on 16 vCPUs, summing to 7.2 h.", "r²SCAN single point, 10 runs (spin-polarised): from 2.4 min (16 atoms, 756 k-points) to 16 min (64 atoms, 16 k-points) on 16 vCPUs, summing to 75 min.", "r²SCAN single point (16 atoms, 64 k-points, spin-polarised): 51 s on 4 vCPUs (AMD EPYC).", "r²SCAN single point, 5 runs (64 atoms, 189 k-points, spin-polarised): 50 min to 4.0 h each on 32 vCPUs, summing to 12 h.", "Together these used 530 vCPU-hours.", "Its runs, timed or not, include those on the perfect crystal."]}}